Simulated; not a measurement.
{"formula": "CsOH·2H2O", "space_group": "Pca2_1", "property": "point defect", "of": {"defect": "Pr on Cs's site", "site_is_one_of": [["Cs", "4a", 0.0797, 0.0623, 0], ["Cs", "4a", 0.154, 0.4028, 0.3882]]}, "method": {"name": "DD-RSH-CAM supercell at one k-point, with the atoms held where r²SCAN left them after a search in PBEsol, and corrected for its size, with the 4f electrons of Pr held in the core, as many as Pr³⁺ has", "program": "VASP 6.6.1, with our DFT code for the band gap and the permittivities, and pydefect 0.10.1 for the correction", "known_error": "This sort of defect wasn't checked systematically, but donors' levels deeper than 0.1 eV were 0.4 eV from measured ones on average, and anion vacancies' 0.2 eV; any level at which the 4f shell of Pr gains or loses an electron is missing, and so is any charge that needs one."}, "notes": ["Charges from +2 to 0 were calculated, in a supercell of 144 atoms whose images lie 11.3 Å apart. There, at one mean-value k-point, away from Γ, VASP relaxed 13 defect structures with PBEsol, and then, with r²SCAN, the best at each charge that the defect held. A relaxation stops, often at its first step in the second functional, once it is predicted to gain under 4 meV more in the first or 8 meV in the second, and that gain is counted. One that runs out of steps may have up to 50 meV left. The size correction (after Kumagai and Oba) uses a static permittivity of 6.6 to 10.0 by axis.", "Only the nearest neighbours are listed, so longer bonds may be left out.", "The remaining notes are on the crystal's structure and ground state.", "The gap in r²SCAN is typically 20 to 30% too narrow, by our tests."], "caution": "Some of these results are doubtful; see the notes after them.", "values": {"host_band_gap_eV": 9.42, "stable_charges": [2, 1, 0], "further_charges_may_be_stable": true, "transition_levels": [{"charges": "+2/+1", "above_valence_band_eV": 7.44, "below_conduction_band_eV": 1.98}, {"charges": "+1/0", "above_valence_band_eV": 7.6, "below_conduction_band_eV": 1.82}]}, "structure": {"cell": {"a": 13.205, "b": 6.745, "c": 9.038}, "sites": [["Cs", "4a", 0.0797, 0.0623, 0], ["Cs", "4a", 0.154, 0.4028, 0.3882], ["O", "4a", 0.0093, 0.3114, 0.6728], ["O", "4a", 0.0597, 0.6843, 0.7395], ["O", "4a", 0.1255, 0.5251, 0.0047], ["O", "4a", 0.1448, 0.8955, 0.3614], ["O", "4a", 0.197, 0.1921, 0.6934], ["O", "4a", 0.2287, 0.8069, 0.6252], ["H", "4a", 0.0341, 0.7507, 0.2454], ["H", "4a", 0.0439, 0.5447, 0.7108], ["H", "4a", 0.0719, 0.5864, 0.0708], ["H", "4a", 0.108, 0.5795, 0.9071], ["H", "4a", 0.1267, 0.7213, 0.692], ["H", "4a", 0.1232, 0.2265, 0.686], ["H", "4a", 0.1777, 0.8663, 0.4588], ["H", "4a", 0.1962, 0.8669, 0.2844], ["H", "4a", 0.2051, 0.0529, 0.6644], ["H", "4a", 0.2246, 0.707, 0.0889]], "relaxed_in": "r²SCAN", "starting_structure": "a measured one from the Crystallography Open Database"}, "ground_state": {"method": "r²SCAN", "program": "our DFT code", "energy_above_hull_meV_per_atom": 0, "magnetic_order": "none"}, "notes_on_the_results": {"notes": ["VASP then ran DD-RSH-CAM on three of the defect's structures and on the perfect cell, with the atoms held. Those are the states that were stable in r²SCAN or might become so, and the hybrid hasn't tested any other charge. The valence-band top is the perfect cell's highest level, moved by r²SCAN's step from its k-point to the true top, and the gap of 9.4 eV is DD-RSH-CAM's by our DFT code. DD-RSH-CAM's share of exact exchange falls from 100% at short range to 42% at long range, which is the inverse of the crystal's electronic permittivity, and is half way between at 0.4 Å.", "As the Fermi level rises through the gap, the defect's charge goes from +2 to +1, then 0. (+2/+1) lies 7.44 eV above the valence-band top and 1.98 eV below the conduction-band bottom. (+1/0) lies 7.60 eV above the valence-band top and 1.82 eV below the conduction-band bottom. No negative state was found to be stable in the gap.", "Counting from the valence-band top, the study from r²SCAN's energies, in HSE06's gap of 6.4 eV, has (+2/0) at 5.43 eV. That puts (+2/0) 1.00 eV below HSE06's conduction-band bottom.", "At a charge of +2, it has 7 O at 2.33 to 2.61 Å and 12 H at 2.53 to 3.33 Å, where Cs had 16 H at 3.02 to 3.66 Å and 11 O at 3.18 to 3.67 Å (of which 4 O are now 3.92 to 4.46 Å away and 4 H are now 3.85 to 4.47 Å away), and lies 1.0 Å off the site, and one O atom has moved 1.6 Å towards the defect's site. At a charge of +1, with one unpaired electron and 65% of the atoms' spin on one Pr, it has 6 O at 2.36 to 3.86 Å and 10 H at 2.75 to 3.41 Å, where Cs had 16 H at 3.02 to 3.66 Å and 11 O at 3.18 to 3.67 Å (of which 5 O are now 3.84 to 4.25 Å away and 6 H are now 3.57 to 4.35 Å away), and lies 0.7 Å off the site, and one O atom has moved 1.8 Å towards the defect's site. At a charge of 0, it has 4 O at 2.38 to 2.48 Å and 10 H at 2.75 to 3.31 Å, where Cs had 16 H at 3.02 to 3.66 Å and 11 O at 3.18 to 3.67 Å (of which 7 O are now 3.82 to 4.36 Å away and 6 H are now 3.69 to 4.58 Å away), and lies 0.8 Å off the site, and one O atom has moved 1.9 Å towards the defect's site.", "At a charge of 0, DD-RSH-CAM leaves a force of 2.4 eV/Å, net of any in the perfect cell, on an atom, so that state might gain up to some tenths of an eV by relaxing.", "It didn't settle on every site, so a lower one may have been missed. The 4f electrons of Pr are held in the core, so any band edge, level or trapping that they would bring is left out. No run was made at a negative charge, since the search stops where PBEsol shows no level of the defect's own for more electrons, so such a state isn't ruled out.", "The charge +1 is stable by only 0.08 eV, which is within this method's error, so it may not be stable at all. In our tests on nine oxides of Zn, Cd or main-group metals, DD-RSH-CAM's gap was always wider than the measured one, by 0.7 eV on average. So this gap may be too wide, and levels may lie nearer one edge or both than is given."]}, "run_times": {"this_property": ["Our DFT code, r²SCAN DFPT permittivity and Born charges with their ground state (72 atoms, 12 k-points, further k-points of its own for the field's response): 54 s on 16 vCPUs (Intel Xeon).", "Our DFT code, RPA@r²SCAN dielectric matrix at one q-point with its ground state (72 atoms, 2 k-points, 3,358 empty bands, 100 eV screening cutoff): 6.3 min on 16 vCPUs (Intel Xeon).", "Our DFT code, DD-RSH-CAM single point (72 atoms, 8 k-points): 2.3 min on 32 vCPUs (Intel Xeon).", "Our DFT code, r²SCAN single point (72 atoms, 12 k-points): 23 s on 16 vCPUs (Intel Xeon).", "Our DFT code, HSE06 single point (72 atoms, 8 k-points): 76 s on 32 vCPUs (AMD EPYC).", "Our DFT code, r²SCAN single point with band energies (72 atoms, 32 k-points, bands at 4 k-points): 21 s on 16 vCPUs (Intel Xeon).", "Our DFT code, r²SCAN DFPT Γ-point phonons, permittivity and Born charges with their ground state (72 atoms, 12 k-points, further k-points of its own for the field's response): 4.8 min on 16 vCPUs (Intel Xeon).", "pydefect, finite-size charge corrections, 11 runs: 2 to 4 s each on 4 vCPUs (AMD EPYC), summing to 34 s.", "Its runs, timed or not, include those on the perfect crystal, and the semilocal search for the defect's structures."]}}